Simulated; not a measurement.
{"formula": "BiCuO2", "space_group": "P2_1/m", "property": "phonon spectrum", "method": {"name": "harmonic phonons by finite displacements in r²SCAN+rVV10", "program": "The DFT code for the forces and phonopy 4.13 for the dynamical matrices, with our own scripts for the force constants, their interpolation and the sums", "known_error": "In our tests of r²SCAN on insulators without moments, the highest optical frequency at Γ, without any longitudinal shift, was typically 1.3% from the measured one (91 crystals) and the entropy at 298 K 1.2% (62), with nine in ten within about 6 and 4%, but one soft polar mode was 30% too low. Those tests had phonopy's usual interpolation, and not this one, which hasn't been tested against measurement. It's least sure for the softest sound waves, which it can make too stiff or too soft, and so for the displacements, above all in layers, chains or molecules."}, "notes": ["The force constants are from frozen waves at 12 distinct wavevectors, on a superlattice that is at least 12 Å across.", "The LO–TO splitting is from Born charges and ε∞ found by perturbation theory with r²SCAN.", "The optical frequencies at Γ are without the shift of the longitudinal modes.", "The sums over the modes are given whether or not the crystal survives to each temperature, and leave out anharmonicity and thermal expansion.", "An instability between the calculated wavevectors could be missed, as could a weak one to a uniform strain.", "The Debye temperature is that of a Debye spectrum with the same mean frequency, and can lie far from the usual one, which rests on the sound waves.", "Wavevectors q are in the reciprocal axes of the conventional cell.", "The vibrations are calculated without spin–orbit coupling, which can shift them with such heavy atoms.", "The remaining notes are on the crystal's structure and ground state.", "r²SCAN binds monovalent Cu in oxides too weakly against divalent Cu and the metal, by about 0.1 eV for each Cu atom in our test against measurement. So it makes Cu₂O unstable against CuO and Cu, though the real one is stable.", "r²SCAN+rVV10 puts Cu's and Ag's filled d levels too high, so such a compound's gap is typically 0.8 to 1.5 eV too narrow, and can close."], "caution": "Some of these results are doubtful; see the notes after them.", "structure": {"cell": {"a": 6.019, "b": 3.559, "c": 6.624, "beta": 117.71}, "sites": [["Bi", "2e", 0.0864, 0.25, 0.2723], ["Cu", "2e", 0.4667, 0.25, 0.8393], ["O", "2e", 0.1248, 0.25, 0.6964], ["O", "2e", 0.7994, 0.25, 0.9205]], "relaxed_in": "r²SCAN+rVV10", "starting_structure": "a calculated one from the Materials Project"}, "values": {"has_imaginary_modes": false, "highest_frequency_cm-1": 688, "optical_frequencies_at_gamma_cm-1": [62, 84, 91, 92, 126, 133, 139, 174, 223, 229, 232, 308, 319, 348, 376, 407, 449, 558, 605, 636, 648], "highest_longitudinal_frequency_at_gamma_cm-1": 688, "frequencies_at_zone_boundary_cm-1": {"q = (1/2, 0, 0)": [25, 28, 62, 79, 107, 109, 122, 128, 133, 141, 144, 172, 219, 219, 286, 320, 366, 373, 384, 443, 584, 610, 645, 678], "q = (0, 0, 1/2)": [32, 41, 53, 65, 73, 84, 111, 125, 134, 142, 174, 226, 235, 305, 314, 324, 341, 380, 399, 474, 559, 617, 636, 651], "q = (1/2, 0, 1/2)": [48, 53, 60, 62, 103, 107, 124, 128, 130, 138, 172, 184, 221, 283, 315, 327, 351, 361, 398, 472, 587, 602, 624, 680], "q = (0, 1/2, 1/2)": [56, 56, 82, 82, 98, 98, 128, 128, 146, 146, 171, 171, 222, 222, 288, 288, 354, 354, 432, 432, 579, 579, 628, 628], "q = (1/2, 1/2, 1/2)": [58, 58, 67, 67, 93, 93, 126, 126, 128, 128, 188, 188, 222, 222, 313, 313, 374, 374, 429, 429, 559, 559, 632, 632], "q = (1/2, 1/2, 0)": [66, 66, 74, 74, 106, 106, 125, 125, 127, 127, 195, 195, 241, 241, 304, 304, 349, 349, 432, 432, 567, 567, 631, 631], "q = (0, 1/2, 0)": [70, 70, 76, 76, 98, 98, 127, 127, 150, 150, 155, 155, 242, 242, 299, 299, 352, 352, 437, 437, 571, 571, 631, 631]}, "dispersion_cm-1": {"(ζ, 0, 0)": {"ζ = 0": [0, 0, 0, 62, 83, 91, 92, 126, 133, 139, 173, 224, 232, 238, 307, 319, 348, 376, 407, 449, 559, 605, 648, 688], "ζ = 1/8*": [10, 10, 30, 62, 86, 92, 96, 126, 133, 139, 168, 224, 226, 236, 303, 319, 353, 377, 400, 449, 562, 611, 644, 687], "ζ = 1/4*": [18, 19, 56, 62, 93, 96, 106, 127, 134, 140, 157, 205, 226, 231, 295, 318, 363, 380, 385, 447, 569, 621, 636, 684], "ζ = 3/8*": [23, 25, 62, 73, 102, 103, 117, 128, 134, 141, 148, 183, 221, 225, 288, 320, 370, 372, 382, 444, 578, 617, 640, 681], "ζ = 1/2": [25, 28, 62, 79, 107, 109, 122, 128, 133, 141, 144, 172, 219, 219, 286, 320, 366, 373, 384, 443, 584, 610, 645, 678]}, "(0, ζ, 0)": {"ζ = 0": [0, 0, 0, 62, 91, 92, 114, 126, 133, 139, 173, 223, 229, 307, 308, 319, 376, 407, 432, 449, 558, 605, 636, 648], "ζ = 1/8*": [15, 27, 43, 82, 91, 95, 114, 125, 131, 137, 176, 220, 230, 297, 306, 316, 350, 404, 435, 460, 559, 600, 633, 646], "ζ = 1/4": [33, 46, 70, 93, 97, 111, 116, 124, 130, 136, 179, 196, 250, 270, 284, 308, 327, 400, 433, 466, 561, 587, 628, 642], "ζ = 3/8*": [55, 58, 77, 93, 97, 101, 123, 130, 142, 146, 165, 170, 246, 255, 282, 302, 328, 385, 428, 455, 566, 576, 628, 636], "ζ = 1/2": [70, 70, 76, 76, 98, 98, 127, 127, 150, 150, 155, 155, 242, 242, 299, 299, 352, 352, 437, 437, 571, 571, 631, 631]}, "(0, 0, ζ)": {"ζ = 0": [0, 0, 0, 62, 83, 92, 116, 126, 133, 139, 173, 229, 232, 307, 312, 319, 348, 376, 407, 480, 560, 605, 645, 648], "ζ = 1/8*": [12, 14, 22, 62, 84, 91, 114, 126, 133, 140, 173, 229, 232, 307, 312, 320, 347, 377, 405, 479, 559, 608, 643, 649], "ζ = 1/4*": [22, 27, 41, 59, 84, 87, 112, 126, 134, 141, 173, 228, 233, 306, 313, 321, 344, 378, 402, 477, 559, 612, 640, 650], "ζ = 3/8*": [29, 36, 56, 56, 80, 84, 110, 125, 134, 142, 174, 227, 235, 306, 314, 323, 341, 379, 400, 475, 559, 615, 637, 651], "ζ = 1/2": [32, 41, 53, 65, 73, 84, 111, 125, 134, 142, 174, 226, 235, 305, 314, 324, 341, 380, 399, 474, 559, 617, 636, 651]}}, "density_of_states": {"bin_width_cm-1": 40, "percent_of_modes": [2, 12, 13, 15, 6, 6, 4, 7, 5, 5, 4, 4, 0, 0, 6, 7, 3, 0]}, "mean_frequency_cm-1": 269, "mean_frequency_by_element_cm-1": {"Bi": 105, "Cu": 174, "O": 398}, "debye_temperature_of_the_mean_frequency_K": 516, "widest_gap_cm-1": 60, "branch_groups": [{"branches": 20, "range_cm-1": [0, 498], "kinetic_energy_percent": {"O": 42, "Bi": 30, "Cu": 28}}, {"branches": 4, "range_cm-1": [558, 688], "kinetic_energy_percent": {"O": 88, "Cu": 11}}], "zero_point_energy_meV_per_atom": 50.0, "vibrational_free_energy_meV_per_atom": {"50 K": 49, "100 K": 46, "200 K": 30, "298 K": 6, "600 K": -109, "1000 K": -317}, "vibrational_entropy_J_per_K_mol_atoms": {"50 K": 3.5, "100 K": 9.7, "200 K": 20.1, "298 K": 27.9, "600 K": 43.7, "1000 K": 56.0}, "isochoric_heat_capacity_J_per_K_mol_atoms": {"50 K": 6.2, "100 K": 11.8, "200 K": 18.0, "298 K": 20.9, "600 K": 23.7, "1000 K": 24.5}, "isochoric_specific_heat_at_298_K_J_per_g_K": 0.275, "mean_on_site_force_constant_N_per_m": {"Bi": 192, "Cu": 190, "O": 173}, "rms_displacement_along_one_axis_at_298_K_Å": {"Bi": 0.089, "Cu": 0.103, "O": 0.1}, "rms_displacement_along_one_axis_at_0_K_Å": {"Bi": 0.032, "Cu": 0.047, "O": 0.059}, "rms_displacement_by_axis_at_298_K_Å": {"Bi": {"a": 0.091, "b": 0.084, "c": 0.095}, "Cu": {"a": 0.087, "b": 0.116, "c": 0.105}, "O": {"a": 0.091, "b": 0.105, "c": 0.102}}}, "ground_state": {"method": "r²SCAN+rVV10", "program": "dft", "energy_above_hull_meV_per_atom": 63, "magnetic_order": "none"}, "notes_on_the_results": {"notes": ["For the interpolation, each force constant, apart from the dipoles' part, which is summed by Ewald's method, is shared among its pair's periodic images, with weights that fall as the seventh power of their distance, and the shares are then adjusted to meet Born and Huang's conditions of rotational invariance and zero stress. That leaves the modes at the superlattice's own wavevectors as they were calculated.", "The zone's boundary is listed only where a wave doubles the cell. The softest mode there has 90% of its kinetic energy on Bi, and moves the atoms mostly along b. Bi moves furthest.", "The displacements are rough, since they rest on long waves that slide layers, chains or molecules past one another.", "The dispersion's lines are in the reciprocal axes of the conventional cell, and run from Γ up to the wave that doubles the primitive cell. A point with * is interpolated, which is least sure for the lowest branches, and can make a real mode imaginary, or an imaginary one real. At ζ = 0 the longitudinal modes have their shift for that direction.", "The remaining notes are on the crystal's structure and ground state.", "Learned potentials relaxed some other structures of this formula and put them higher, and DFT didn't calculate them, so one may still be lower."]}, "run_times": {"this_property": ["r²SCAN+rVV10 single point (8 atoms, 256 k-points): 16 s on 4 vCPUs (AMD EPYC).", "r²SCAN+rVV10 single point, 88 runs: from 6 s (8 atoms, 256 k-points) to 1.9 min (32 atoms, 64 k-points) on 16 vCPUs, summing to 34 min.", "r²SCAN DFPT permittivity and Born charges with their ground state (8 atoms, 180 k-points, further k-points of its own for the field's response): 20 s on 16 vCPUs (AMD EPYC).", "phonopy, phonon spectrum and thermal properties from given force constants (8 atoms): 4 s on 4 vCPUs (AMD EPYC).", "phonopy, phonon spectrum and thermal properties from given force constants (8 atoms): 16 s on 1 vCPU (Intel Xeon).", "phonopy, phonon density of states from given force constants (8 atoms): 6 s on 1 vCPU (Intel Xeon).", "phonopy, phonon dispersion from given force constants (8 atoms): 1 s on 1 vCPU (Intel Xeon).", "Together these used 9.2 vCPU-hours."]}}